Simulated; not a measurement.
{"formula": "W3MoSe4S4", "space_group": "P3m1", "property": "electronic permittivity and Born charges", "method": {"name": "HSE06 perturbation theory, with the ions held, on the structure from r²SCAN+rVV10", "program": "dft", "known_error": "In our tests of HSE06 on 19 crystals without moments, the electronic permittivity was typically 2% from the measured one, and at worst 35% too low."}, "notes": ["The indices and the reflectance, at normal incidence, hold well below the gap and above the vibrations, and the polarisability is by Clausius and Mossotti's relation. A single permittivity is a mean over directions, and the single index and the reflectance follow from the mean electronic permittivity. The principal indices are listed lowest first, and the birefringence is their spread.", "Tensors have x along a and y in the plane of a and b, and a Born tensor is that of the atom at its site's listed position, with a row for each direction of the field. An element's sites are numbered in the structure's order.", "The structure's stability wasn't tested in HSE06.", "The values leave out spin–orbit coupling.", "The remaining notes are on the crystal's structure and ground state.", "With spin–orbit coupling a gap in r²SCAN+rVV10 is usually too narrow, so it needn't be nearer the real one than the gap without."], "caution": "Some of these results are doubtful; see the notes after them.", "structure": {"cell": {"a": 3.232, "c": 25.643}, "sites": [["W", "1a", 0, 0, 0], ["W", "1a", 0, 0, 0.4918], ["W", "1b", "1/3", "2/3", 0.2501], ["Mo", "1b", "1/3", "2/3", 0.7416], ["Se", "1a", 0, 0, 0.6759], ["Se", "1a", 0, 0, 0.8072], ["Se", "1b", "1/3", "2/3", 0.0659], ["Se", "1b", "1/3", "2/3", 0.9341], ["S", "1a", 0, 0, 0.1899], ["S", "1a", 0, 0, 0.3102], ["S", "1b", "1/3", "2/3", 0.4316], ["S", "1b", "1/3", "2/3", 0.5519]], "relaxed_in": "r²SCAN+rVV10", "starting_structure": "a calculated one from the Alexandria database"}, "values": {"electronic_permittivity": 11.2, "refractive_index": 3.34, "principal_refractive_indices": [2.384, 3.727, 3.727], "birefringence": 1.342, "reflectance_below_the_gap": 0.291, "electronic_polarisability_Å3_per_formula_unit": 42.8, "electronic_permittivity_tensor": [[13.9, 0, 0], [0, 13.9, 0], [0, 0, 5.69]], "born_charges_e": [{"site": "W1", "mean": -1.02, "tensor": [[-1.27, 0, 0], [0, -1.27, 0], [0, 0, -0.51]]}, {"site": "W2", "mean": -0.45, "tensor": [[-0.48, 0, 0], [0, -0.48, 0], [0, 0, -0.39]]}, {"site": "W3", "mean": -0.44, "tensor": [[-0.48, 0, 0], [0, -0.48, 0], [0, 0, -0.38]]}, {"site": "Mo", "mean": -1.43, "tensor": [[-1.85, 0, 0], [0, -1.85, 0], [0, 0, -0.6]]}, {"site": "Se1", "mean": 0.71, "tensor": [[0.93, 0, 0], [0, 0.93, 0], [0, 0, 0.29]]}, {"site": "Se2", "mean": 0.72, "tensor": [[0.93, 0, 0], [0, 0.93, 0], [0, 0, 0.32]]}, {"site": "Se3", "mean": 0.5, "tensor": [[0.63, 0, 0], [0, 0.63, 0], [0, 0, 0.23]]}, {"site": "Se4", "mean": 0.51, "tensor": [[0.64, 0, 0], [0, 0.64, 0], [0, 0, 0.25]]}, {"site": "S1", "mean": 0.23, "tensor": [[0.24, 0, 0], [0, 0.24, 0], [0, 0, 0.21]]}, {"site": "S2", "mean": 0.22, "tensor": [[0.24, 0, 0], [0, 0.24, 0], [0, 0, 0.18]]}, {"site": "S3", "mean": 0.22, "tensor": [[0.24, 0, 0], [0, 0.24, 0], [0, 0, 0.18]]}, {"site": "S4", "mean": 0.23, "tensor": [[0.24, 0, 0], [0, 0.24, 0], [0, 0, 0.21]]}]}, "ground_state": {"method": "r²SCAN+rVV10", "program": "dft", "energy_above_hull_meV_per_atom": 14, "magnetic_order": "none"}, "notes_on_the_results": {"notes": ["Those differ slightly, which adds to the error of any difference between the runs, and can by itself fail a check.", "The field's k-mesh was a little too coarse. So HSE06's response is corrected by two thirds of the change that r²SCAN shows from that mesh to a converged one, since HSE06's electronic permittivity changed by about that share in our tests. Uncorrected, the mean electronic permittivity is 11.04.", "Where the gap without exact exchange is narrow or closed, as it is here, HSE06's electronic permittivity can be far off.", "The remaining notes are on the crystal's structure and ground state.", "The crystal's relaxation moved far from the starting structure.", "At its size, the gap in r²SCAN+rVV10 is typically 20 to 40% too narrow, by our tests, and can be under half the real one."]}, "run_times": {"this_property": ["HSE06 single point (12 atoms, 49 k-points): 29 s on 16 vCPUs (Intel Xeon).", "HSE06 DFPT permittivity and Born charges with their ground state (12 atoms, 49 k-points): 4.5 min on 32 vCPUs (AMD EPYC).", "r²SCAN DFPT permittivity and Born charges with their ground state (12 atoms, 49 k-points): 58 s on 16 vCPUs (Intel Xeon).", "r²SCAN DFPT permittivity and Born charges with their ground state (12 atoms, 144 k-points, further k-points of its own for the field's response): 49 s on 16 vCPUs (Intel Xeon).", "Together these used 3.0 vCPU-hours."]}}